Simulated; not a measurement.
{"formula": "Ba2MgIrO6", "space_group": "Fm-3m", "property": "effective masses", "method": {"name": "r²SCAN without spin–orbit coupling or phonons, as the bare bands' conductivity masses, averaged over each edge's carriers at 300 K", "program": "The DFT code and BoltzTraP2 26.3.1", "known_error": "We have no test on magnets, whose masses depend strongly on the functional."}, "notes": ["The distance to the next band is the least at one k-point, among the states within 0.1 eV of the edge.", "The masses are averaged over magnetic domains.", "Spin–orbit coupling on its heavy atoms can change the masses markedly.", "The moments are held in their order, which a real crystal may have lost at 300 K. Another order, even of nearly the same energy, can halve or double a heavy mass.", "The remaining notes are on the crystal's structure and ground state.", "The magnetic orders were compared without spin–orbit coupling, which is strong on Ir, and can change which is lowest.", "r²SCAN can choose the wrong magnetic order, or give one to a crystal that really has none."], "caution": "Some of these results are doubtful; see the notes after them.", "values": {"electron_mass_mₑ": 1.2, "electron_density_of_states_mass_mₑ": 1.2, "effective_density_of_conduction_states_at_300_K_per_cm3": 3.4e+19, "distance_to_the_next_conduction_band_of_its_spin_eV": 0.47, "hole_mass_mₑ": 2.6, "hole_density_of_states_mass_mₑ": 3.2, "effective_density_of_valence_states_at_300_K_per_cm3": 1.4e+20, "distance_to_the_next_valence_band_of_its_spin_eV": 0.29}, "structure": {"cell": {"a": 8.08}, "sites": [["Ba", "8c", 0.25, 0.25, 0.25], ["Mg", "4a", 0, 0, 0], ["Ir", "4b", 0.5, 0.5, 0.5], ["O", "24e", 0.26, 0, 0]], "relaxed_in": "r²SCAN", "starting_structure": "a calculated one from the Alexandria database"}, "ground_state": {"method": "r²SCAN", "program": "dft", "energy_above_hull_meV_per_atom": 0, "magnetic_order": "antiferromagnetic"}, "notes_on_the_results": {"notes": ["The gap of these bands, 0.48 eV, is well under HSE06's, 1.64, but HSE06 can overstate the gaps of such compounds, so either may be the nearer.", "The real crystal may be a metal, without these band edges.", "The magnetic cell is twice as large as the crystal's primitive cell. That folds the bands, so the next band can be the same one, brought from another wavevector.", "The remaining notes are on the crystal's structure and ground state.", "Without a U, the gap in r²SCAN of a compound with moments on an open d shell can be several times too narrow."]}, "run_times": {"this_property": ["r²SCAN single point with band energies, 5 runs (20 atoms, 150 k-points, spin-polarised): from 16 s (bands at 30 k-points) to 35 s (bands at 320 k-points) on 16 vCPUs (AMD EPYC), summing to 2.2 min.", "BoltzTraP2, band interpolation and Boltzmann transport (20 atoms, 12 bands, 352 irreducible k-points): 6 s on 4 vCPUs (Intel Xeon).", "Together these used 35 vCPU-minutes."]}}